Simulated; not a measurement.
{"formula": "RuO2", "space_group": "P4_2/mnm", "property": "the phonon spectrum, its stability, and the vibrational entropy and zero-point energy", "method": {"name": "harmonic phonons, starting from the crystal as relaxed in r²SCAN", "program": "dft", "settings": {"functional": "r2SCAN"}, "in_general": "Force constants come from frozen waves, after relaxing the crystal again if the functional is another, and the LO–TO splitting from Born charges. Anharmonicity is left out, so a structure that heat keeps stable can have imaginary modes. Soft modes depend strongly on the cell, and therefore on the functional. Nine in ten simple crystals' entropies lie within 6% of measured ones (76 tests; CRC Handbook; Robie and Hemingway, 1995). The DFT code gives the forces and Born charges. Our own scripts find the force constants and frequencies at the calculated wavevectors. phonopy interpolates between them, and the scripts sum over its modes.", "caveats": ["The ground state's runs didn't search the filling of the open d or f shell, so a state of lower energy, perhaps with a gap, may have been missed."]}, "structure": {"cell": {"a": 4.497, "c": 3.11}, "sites": [["Ru", "2a", 0, 0, 0], ["O", "4f", 0.3045, 0.3045, 0]], "relaxed_in": "r²SCAN", "starting_structure": "a measured one from the Crystallography Open Database"}, "values": {"has_no_imaginary_phonon_by_r²SCAN": null, "lowest_optical_phonon_at_Γ_(negative_if_imaginary)_by_r²SCAN_in_cm⁻¹": null, "highest_phonon_at_Γ_without_the_LO_shift_by_r²SCAN_in_cm⁻¹": null, "lowest_phonon_among_the_waves_that_double_the_cell_(negative_if_imaginary)_by_r²SCAN_in_cm⁻¹": null, "most_imaginary_phonon_(negative_or_0_if_there_is_none)_by_r²SCAN_in_cm⁻¹": null, "top_of_the_phonon_spectrum_by_r²SCAN_in_cm⁻¹": null, "mean_phonon_frequency_by_r²SCAN_in_cm⁻¹": null, "ratio_of_the_lowest_phonon_gap's_upper_edge_to_its_lower_(1_if_there_is_no_gap)_by_r²SCAN": null, "zero-point_energy_by_r²SCAN_in_meV_per_atom": null, "vibrational_entropy_at_298_K_by_r²SCAN_in_J/(K·mol_of_atoms)": null, "harmonic_heat_capacity_at_298_K_by_r²SCAN_in_J/(K·mol_of_atoms)": null}, "notes_on_the_results": {"notes": ["Harmonic phonons with r²SCAN: not settled, since shifts of the atoms by about 0.003 Å are enough to put the electrons in another state.", "So the following numbers, which the forces give all the same, don't count as values. They may be far off, and show neither that the crystal is stable nor that it would distort. They were found by frozen waves at 7 distinct wavevectors, interpolated by phonopy from a superlattice that is at least 10 Å across. The lowest mode is 82 cm⁻¹ at M.", "At Γ the optical modes are at 179, 185, 291 (×2), 409 (×2), 418, 502, 521 (×2), 565, 642 (×2), 707 and 743 cm⁻¹. No mode elsewhere is higher.", "On the zone's boundary, where a wave doubles the cell, the lowest mode at each point is 82 cm⁻¹ at M, 138 cm⁻¹ at X, 180 cm⁻¹ at R, 207 cm⁻¹ at A and 215 cm⁻¹ at Z. The softest has 88% of its kinetic energy on Ru and 12% on O, and moves the atoms mostly perpendicular to c. Ru moves furthest.", "The sums over the zone give a mean frequency of 406 cm⁻¹, a zero-point energy of 75.5 meV per atom, and at 298 K an entropy of 15.1 and a heat capacity of 18.0 J/(K·mol of atoms). The lowest gap in the spectrum runs from 433 to 479 cm⁻¹."]}, "run_times": {"this_calculation": ["r²SCAN single point (6 atoms, 1,536 k-points, spin-polarised): 88 s on 4 vCPUs (Intel Xeon).", "r²SCAN single point, 22 runs (spin-polarised): from 63 s (6 atoms, 1,536 k-points) to 10 min (24 atoms, 384 k-points) on 16 vCPUs, summing to 85 min.", "phonopy, phonon spectrum and thermal properties from given force constants (6 atoms): 2 s on 4 vCPUs (AMD EPYC).", "Together these used 23 vCPU-hours."]}}